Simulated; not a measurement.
{"formula": "Ti0.75Zr0.25B2", "space_group": "P6/mmm", "property": "random alloy", "of": {"alloy": "Ti1-xZrxB2", "x": 0.25}, "method": {"name": "r²SCAN on a special quasirandom cell of 60 atoms, at 0 K and without the entropy of mixing", "program": "The DFT code, and icet 4.0 for the arrangement", "known_error": "We have no test on such alloys, and in our tests on eight alloys of two metals, the mixing energy missed the measured or fitted one by 17 meV per atom on average, and by 48 in Cu–Au."}, "notes": ["Neither end member was found to have moments, and the cell was calculated without spin.", "The distances are means over each shared site's 12 nearest atoms."], "values": {"mixing_energy_meV_per_atom": 35.2, "interaction_parameter_eV_per_shared_site": 0.563, "formation_energy_eV_per_atom": -1.067, "density_g_per_cm3": 4.94, "volume_Å3_per_atom": 9.0, "volume_above_vegards_law_percent": 0.7, "mean_nearest_neighbour_distances_Å": {"Ti–B": 2.42, "Zr–B": 2.45}}, "structure": {"cell": {"a": 3.064, "c": 3.321}, "sites": [[{"Ti": 0.75, "Zr": 0.25}, "1a", 0, 0, 0], ["B", "2d", "1/3", "2/3", 0.5]], "relaxed_in": "r²SCAN", "starting_structure": "one between the relaxed TiB2 and ZrB2, both begun in the structure of TiB2, which is a measured one from the Crystallography Open Database"}, "ground_state": {"method": "r²SCAN", "program": "dft", "energy_above_hull_meV_per_atom": 35}, "notes_on_the_results": {"notes": ["The mixing energy takes the end members on the cell's own k-points, and would be 35.2 meV per atom with them on their usual meshes. In our tests on small cells of metals, the k-points left errors of up to 4 meV per atom in the mixing energy.", "The structure is the supercell's average, in TiB2's symmetry, and the atoms lie up to 0.08 Å from its sites. A learned potential took the relaxation's first steps, and DFT finished it.", "The formation energy is relative to ω-Ti (lower in r²SCAN than its usual form), ω-Zr (lower in r²SCAN than its usual form) and α-rhombohedral B."]}, "run_times": {"this_property": ["r²SCAN single point, 5 runs (3 atoms): from 3 s (448 k-points, spin-polarised) to 16 s (3,600 k-points) on 4 vCPUs, summing to 30 s.", "r²SCAN relaxation, 2 runs (3 atoms): 4 s (12×12×12 k-mesh, 6 steps) and 20 s (10,164 k-points, 7 steps) on 4 vCPUs.", "r²SCAN single point with band energies (3 atoms, 2,028 k-points, bands at 580 k-points): 4 s on 4 vCPUs (Intel Xeon 6975P-C).", "The learned potential PET-MAD, first guess at the structure, which DFT may not use (3 atoms): 11 s on 4 vCPUs (AMD EPYC).", "r²SCAN single point, 5 runs (3 atoms): from 4 s (7×7×7 k-mesh, spin-polarised) to 34 s (3,600 k-points) on 4 vCPUs (Intel Xeon), summing to 53 s.", "r²SCAN single point (60 atoms, 180 k-points): 3.2 min on 16 vCPUs (Intel Xeon).", "r²SCAN relaxation, 2 runs (3 atoms, 5 steps): 5 s (1,584 k-points) and 15 s (8,379 k-points) on 4 vCPUs (Intel Xeon).", "r²SCAN relaxation (60 atoms, 80 k-points, 4 steps): 1.8 min on 16 vCPUs (Intel Xeon).", "r²SCAN single point with band energies (3 atoms, 1,584 k-points, bands at 500 k-points): 7 s on 4 vCPUs (Intel Xeon).", "The learned potential PET-MAD, relaxations of the shaken end members, with the choice of their supercell (60 atoms): 23 s on 4 vCPUs (AMD EPYC).", "icet and the learned potential PET-MAD, search for a special quasirandom structure, and its relaxation to start DFT from (60 atoms): 26 s on 4 vCPUs (AMD EPYC).", "Together these used 92 vCPU-minutes.", "Its runs, timed or not, include those on its pure end members."]}}